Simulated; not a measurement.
{"what": "the O 1s and Ga 2p XPS lines at a defect", "defect": "a dangling bond on N, backed by three Ga", "passivant": "O in place of the N", "place": "1.3 Å into the GaN from interface 2, the N face, (000-1), of GaN under Al₂O₃", "stack": "Al₂O₃ on GaN(0001)", "series": ["XPS lines: O in place of the N on the dangling bonds in a stack of Al₂O₃ on GaN(0001)", "XPS lines: O in place of the X (X is the site's own atom), at the dangling bond that H167 leaves in a stack of Al₂O₃ on Al₀.₂₅Ga₀.₇₅N(0001), and in stacks of the same bonding, by the channel's share of Al"], "model": "The clean cell has 285 atoms and is 11.5 × 11.5 Å in the plane. It repeats 13 Å of GaN and 11 Å of amorphous Al₂O₃, with no vacuum. The cell is a periodic stack of 13 Å of GaN(0001), at its own r²SCAN lattice in the plane, and 11 Å of amorphous Al₂O₃, of about 3.2 g/cm³. The channel's two faces have 14 Ga–O, 12 N–Al, 3 N–H and 1 Ga–H bonds. The film has just enough oxygen to close every shell. The learned potentials NEP89 and PET-MAD melted the film and cooled it over about 110 ps, with restraints that kept the faces' chosen bonds, the layers and a small dipole, and hindered its crystallising. It was chosen from several such quenches for a clean gap and a weak field in the channel, in r²SCAN. r²SCAN made and undid 24 defects in it, to let it settle, and relaxed its atoms and its period. A real interface has many local structures, and this is only one model. The disorder of so small a cell leaves a built-in field of about 0.9 V/nm in the film, in HSE06, which shifts its levels with depth. The Al₂O₃ has partly ordered, following the crystal, with its O in five planes, so it is no true glass, though its band edges are taken as the glass's.", "method": "XPS binding energies by ΔSCF in VASP 6.6.1, with plane waves to 420 eV and PAW potentials, in the screened hybrid HSE06, the meta-GGA r²SCAN and the GGA PBEsol, each self-consistent. A binding energy is the total energy with one core electron taken from one atom, less the ground state's, with the atoms held. The valence electrons relax about the hole. The hole is spherical and has no spin, and the other core electrons are frozen, so there are no multiplets, spin–orbit splittings, satellites or widths. The structures were relaxed beforehand in our DFT code's HSE06. The runs have the one k-point (¼, ¼, ¼). The electron leaves the cell, and the hole's periodic images are removed by this study's own solution of Komsa and Pasquarello's model, with the layers' calculated optical permittivities. That leaves a lone hole at its nearest interface, with the thick layer on each side going on for ever, and with any layer of under 8.5 Å between them as it is. No layer has free carriers. The defect has the lowest form that a search found near its site, from starts that were built by rule or proposed by learned potentials. It's named as it was built, and its bonds show what it became. Only a few of the added and near atoms have a hole. Most near ones were picked for a bond to an added atom or for the largest change of their potential in our DFT code, so they aren't typical. Each charge has the spin that a search for lower electronic states found in our DFT code, and keeps it with the hole. Of the charges that stayed at the defect, those given are up to three that HSE06 has lowest as the Fermi level crosses the gap of GaN, with the one at its top, and the neutral one of a bare O vacancy. None under −4 was tried, and those over +4 only for some impurities and added protons. The defect's own images are removed by that model too, with static permittivities, and its cell is lined up with the clean stack at the far atoms. The PAW files are Al_GW, Ga_d, H, N and O. VASP's warning from BRMIX comes once, as a charged cell's run starts from neutral atoms' densities, and is harmless there. Where mixing didn't settle, a run went on by direct minimisation, and any error from FEXCP is that first try's.", "known_errors": "Against measurements, this study's HSE06 values (r²SCAN's at metals) were off on average by 0.32 eV (28.4%) in 55 shifts of atoms at interfaces or defects (with the right sign in 50 of the 51 of 0.3 eV or more), 0.33 eV (12.1%) in 16 shifts between layers (with the right sign in 16 of the 16 of 0.3 eV or more) and 0.42 eV (42% of a typical shift of 1 eV) in 38 lines counted from another element's or from a metal's Fermi level. Our marks are 25% with nine right signs in ten for each of the first two groups, and 0.5 eV for the third. By those, the first misses. Without GeO₂'s values, whose miss led us to change Ge's PAW file, the first group was 0.29 eV (26.6%) off, and the first misses. 49 more measured values have no calculated one. A measured peak's assignment to a bonding is itself often inferred, and some were measured on another shell, as Ga's and Ge's 3d. Of the shifts in the first two groups, O's 12 were 0.50 eV (32.1%) off; Ga's 6 were 0.39 eV (55%) off, too small. As a test of the frozen core, HSE06's shifts between gas molecules were set against all-electron ΔSCF in PySCF: O 1s was, on average over 15 shifts, 0.02 eV (1%) off; Ga 2p was, on average over 2 shifts, 0.08 eV (5%) too large. In r²SCAN, a cell of twice the area moved six shifts in three clean stacks by up to 0.04 eV (4% of a shift of 1 eV), and a 4 × 4 mesh of k-points by up to 0.01. A shift between two layers includes this model's interface dipole. Its error can only be judged from the band offsets, which have the functional's own error too. In our DFT code's HSE06 its barrier for holes from GaN into amorphous Al₂O₃, at its (0001) face, is 0.65 eV (60%) under the median of 5 laboratories' measurements, which span 1.4 eV. In our DFT code's HSE06 its barrier for holes from GaN into amorphous Al₂O₃, at its (000-1) face, is 0.56 eV (28%) under one laboratory's measurement. Over this study's defects the size checks average 0.02, 0.03 and 0.07 eV at charges 0, ±1 and ±2 (about 9, 3 and 6% of the initial-state changes), though far-reaching forms have none. At ±3 and ±4, where few have one, the correction for the defect's images averages 0.4 eV (25%). No higher charge has one, so those are the least sure. ", "conventions": "A shift is positive where the binding energy is higher, and counts from a layer's mean line in the clean stack: O 1s from that of the amorphous Al₂O₃ and Ga 2p from that of the GaN. A mean line is that of the layer's regular inner atoms, with their mean initial state and the mean screening of up to three of them. A shift's initial-state part is that of the core's Kohn–Sham level in the ground state, and its final-state part is the rest, which comes from how the hole is screened. Each binding energy is calculated as a difference from the same line in a gas, and put on an absolute scale by the measured O 1s at 539.9 eV in H₂O (as given in Huang, J. Chem. Theory Comput., 20, 7990, 2024). A shift uses no measured value. The valence edge of GaN is its bulk's, at the layer's middle in the clean stack, in each functional's own bands, and a crystal's includes spin–orbit coupling. Its distance from this cell's last filled level is our DFT code's, with r²SCAN's for PBEsol. A measurement from the Fermi level is higher by that level's height over the edge. An IAO charge is an atom's charge in our DFT code's intrinsic atomic orbitals, in HSE06, without the hole. Atoms keep their numbers in the clean stack. A depth counts from the plane that divides two layers, which an interface's own atoms can lie on either side of. Interface 1 is the Ga face, (0001), of GaN under Al₂O₃. Interface 2 is the N face, (000-1), of GaN under Al₂O₃. Added atoms follow the last. A change is an atom's binding energy with the defect, less its own in the clean stack. Places in Å count from the defect's centre, with z across the layers.", "mean_lines_of_the_clean_stack": [{"line": "Ga 2p", "layer": "GaN", "inner_atoms": 45, "of_which_a_hole_counts_in_the_mean": 1, "shift_eV": "the zero", "Ga 2p binding energy from the valence edge of GaN, less that of gaseous GaCl₃ from the vacuum, eV": {"HSE06": -11.11, "r²SCAN": -10.53, "PBEsol": -10.21}, "standard_deviation_of_their_initial_state_shifts_in_PBEsol_eV": 0.05, "slope_of_the_layer's_initial_state_shifts_along_z_in_PBEsol_eV_per_nm": -0.08, "part of the line that is screening by the other layers, in the continuum model, eV": 0.04}, {"line": "O 1s", "layer": "amorphous Al₂O₃", "inner_atoms": 40, "of_which_a_hole_counts_in_the_mean": 3, "shift_eV": "the zero", "O 1s binding energy from the valence edge of GaN, eV": {"HSE06": 529.45, "r²SCAN": 530.07, "PBEsol": 530.33}, "standard_deviation_of_their_initial_state_shifts_in_PBEsol_eV": 0.4, "slope_of_the_layer's_initial_state_shifts_along_z_in_PBEsol_eV_per_nm": 0.7, "part of the line that is screening by the other layers, in the continuum model, eV": -0.1}], "the_same_atoms_in_the_clean_stack": [{"atom": "Ga22", "place": "1.7 Å into the GaN from interface 2", "bonds_angstrom": {"N8": 1.933, "N37": 1.937, "N9": 1.946, "N4": 1.952}, "iao_charge": 0.87, "Ga 2p shift, eV": {"HSE06": 0.21, "r²SCAN": 0.21, "PBEsol": 0.2}, "parts_of_PBEsol's_shift_eV": {"initial_state": 0.12, "final_state": 0.08}}, {"atom": "O242", "place": "1.4 Å into the amorphous Al₂O₃ from interface 2", "bonds_angstrom": {"Al222": 1.748, "Al273": 1.833, "Al220": 1.846}, "bond_angles_degrees": [100, 112, 129], "iao_charge": -0.9, "O 1s shift, eV": {"HSE06": 0.0, "r²SCAN": 0.0, "PBEsol": -0.02}, "parts_of_PBEsol's_shift_eV": {"initial_state": 0.17, "final_state": -0.19}}], "with_the_defect": [{"charge": "0", "net_spin_moment_mu_B": 0, "Fermi levels at which our DFT code's HSE06 has it lowest of the charges that stayed at the defect, in eV over the valence edge of GaN where that layer comes nearest, in a gap of 3.21 eV": [0.0, 3.21], "place": "1.2 Å into the GaN from interface 2", "new_bonds_angstrom": {"Ga18–O286": 1.91, "Ga19–O286": 1.91, "Ga22–O286": 1.91}, "atoms_with_a_hole": [{"atom": "O286", "which": "added", "place": "1.2 Å into the GaN from interface 2", "bonds_angstrom": {"Ga19": 1.908, "Ga22": 1.911, "Ga18": 1.913}, "bond_angles_degrees": [115, 115, 115], "iao_charge": -0.74, "O 1s shift, eV": {"HSE06": -0.28, "r²SCAN": -0.33, "PBEsol": -0.29}, "parts_of_PBEsol's_shift_eV": {"initial_state": 0.86, "final_state": -1.15}}, {"atom": "Ga22", "which": "bonded to the added O", "place": "1.7 Å into the GaN from interface 2", "bonds_angstrom": {"O286": 1.911, "N8": 1.925, "N37": 1.937, "N9": 1.939}, "iao_charge": 0.93, "Ga 2p shift, eV": {"HSE06": 0.41, "r²SCAN": 0.39, "PBEsol": 0.38}, "parts_of_PBEsol's_shift_eV": {"initial_state": 0.19, "final_state": 0.19}, "change_eV": {"HSE06": 0.2, "r²SCAN": 0.19, "PBEsol": 0.17}, "parts_of_PBEsol's_change_eV": {"initial_state": 0.07, "final_state": 0.1}}, {"atom": "O242", "which": "3.4 Å from the defect's centre", "place": "1.4 Å into the amorphous Al₂O₃ from interface 2", "bonds_angstrom": {"Al222": 1.74, "Al273": 1.823, "Al220": 1.834}, "bond_angles_degrees": [100, 113, 130], "iao_charge": -0.9, "O 1s shift, eV": {"HSE06": -0.07, "r²SCAN": -0.08, "PBEsol": -0.09}, "parts_of_PBEsol's_shift_eV": {"initial_state": 0.04, "final_state": -0.13}, "change_eV": {"HSE06": -0.07, "r²SCAN": -0.07, "PBEsol": -0.08}, "parts_of_PBEsol's_change_eV": {"initial_state": -0.13, "final_state": 0.05}}], "near_atoms_angstrom": {"O286": [0.0, 0.0, 0.0], "Ga19": [-1.33, 1.29, 0.44], "Ga22": [1.79, 0.51, 0.43], "Ga18": [-0.45, -1.81, 0.41], "Ga49": [-0.01, -0.01, 2.99], "N37": [1.76, 0.51, 2.36], "N33": [-0.45, -1.8, 2.35], "N34": [-1.33, 1.27, 2.38], "N5": [-0.88, 3.01, -0.36], "N8": [3.05, -0.79, -0.23], "N13": [-2.19, -2.26, -0.27], "N3": [0.84, -3.04, -0.32], "N14": [-3.1, 0.77, -0.11], "N9": [2.21, 2.3, -0.21], "O264": [-2.06, -0.37, -2.53], "O242": [0.69, 1.98, -2.62], "O245": [1.71, -1.56, -2.79]}, "PBEsol's initial-state changes of the near atoms' lines, with no hole, eV": {"Ga19 2p": 0.06, "Ga22 2p": 0.07, "Ga18 2p": 0.07, "Ga49 2p": 0.0, "N37 1s": -0.01, "N33 1s": -0.02, "N34 1s": -0.02, "N5 1s": 0.08, "N8 1s": 0.09, "N13 1s": 0.08, "N3 1s": 0.09, "N14 1s": 0.07, "N9 1s": 0.09, "O264 1s": -0.12, "O242 1s": -0.13, "O245 1s": -0.08}}], "agreement_of_the_functionals_on_the_changes": {"margin": 0.1, "all methods": {"on_each_atom's_sign": {"agree": 1, "disagree": 0, "too_close_to_tell": 1}, "on_each_pair's_order": {"agree": 1, "disagree": 0}}, "r²SCAN against HSE06": {"on_each_atom's_sign": {"agree": 1, "disagree": 0, "too_close_to_tell": 1}, "on_each_pair's_order": {"agree": 1, "disagree": 0}, "mean_difference": -0.005, "mean_absolute_difference_as_percent_of_the_mean_size": 3.7, "mean_absolute_difference_in_changes_between_atoms_as_percent_of_their_mean_size": 3.7}, "PBEsol against HSE06": {"on_each_atom's_sign": {"agree": 1, "disagree": 0, "too_close_to_tell": 1}, "on_each_pair's_order": {"agree": 1, "disagree": 0}, "mean_difference": -0.02, "mean_absolute_difference_as_percent_of_the_mean_size": 14.8, "mean_absolute_difference_in_changes_between_atoms_as_percent_of_their_mean_size": 7.4}}, "median minutes for one hole on 32 CPUs, with each functional starting from the last one's orbitals": {"PBEsol": 5.4, "r²SCAN": 5.7, "HSE06": 45.0}, "run_times": ["single points of the ground state in VASP, in PBEsol, then r²SCAN, then HSE06, 2 runs (284 to 285 atoms): 4,113 to 4,187 s each on 32 vCPUs (AMD EPYC).", "single points with a core hole in VASP, in PBEsol, then r²SCAN, then HSE06, 9 runs (284 to 285 atoms): 2,510 to 3,854 s each on 32 vCPUs (AMD EPYC, Intel Xeon)."]}